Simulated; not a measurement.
{"material": "amorphous SiO₂/largely crystalline HfO₂ with an oxide layer of 75% Sn and 25% Mg", "family": "dipole layers between amorphous silica and largely crystalline hafnia", "design": {"dopant": "Sn", "codopant": "Mg", "share": 25}, "added_cations_1e14_per_cm2": {"Mg": 1.81, "Sn": 5.44}, "method": "Learned potentials made this structure. NEP89 quenched the two films, and PET-MAD relaxed them, and then, with every mass set to 25 u, melted the middle of the stack at 5000 K, held it at 3200 K for 4.5 ps, cooled it to 1400 K in 9 ps and then to 100 K, and relaxed it. r²SCAN at 500 eV (PAW, Γ point, dipole correction) then relaxed it for up to 12 steps, towards 0.12 eV/Å. Atoms tagged 0 stayed where the potentials put them, and those tagged 2 moved as one body. The undoped stacks' and crystalline oxides' values were calculated beforehand in the DFT code, with the same PAW files. A threshold shift is the vacuum step of a blank, which is the same stack with a layer of HfO₂, less this stack's.", "check_against_measurements": "This method missed its check: for six elements, differences between mean shifts were 0.32 V off, where 0.25 was allowed and predicting no change gives 0.44. That supports a large change's direction, and not its size. The other quantities are unchecked. No measured shift was compared for Sn.", "limits": "There is no silicon channel, gate metal or fixed charge, and the layer was put at the interface by hand. The potentials have no explicit long-range electrostatics. PET-MAD's energies favour large dipoles more than r²SCAN's do, so it probably exaggerates differences between layers. The slab's free faces can set its gap. The melt's height is fixed by an assumed volume for each oxide, which the added thickness mostly repeats.", "note": "This is one small glass. Its step scatters from glass to glass by 0.6 to 1.2 V, depending on the layer, so only the mean of many is a prediction. A state's shares are as the DFT code divides it among the atoms, and another division would give other shares.", "zero_of_the_shifts": "The blank only adds HfO₂ to HfO₂, which should shift nothing, yet its vacuum step lies 0.26 ± 0.05 V from that of the stack with no layer, for an unknown cause. So the zero of these shifts is unsure by about that much, and those from the blank were mostly more negative than the measured ones. This layer's mean shift is negative from the blank and positive from the stack with no layer, so the calculation doesn't show which way it moves a threshold.", "threshold_shift_of_all_cells_V": {"mean": -0.098, "standard_error": 0.077, "cells": 116, "mean_from_the_stack_with_no_layer": 0.179}, "r2SCAN": {"vacuum_step_hafnia_less_silica_eV": -0.693, "slab_gap_eV": 2.138, "highest_filled_state_shares": {"Si": 0.01, "O": 0.94, "Hf": 0.05, "Sn": 0.0, "Mg": 0.0}, "lowest_empty_state_shares": {"Si": 0.06, "O": 0.57, "Hf": 0.01, "Sn": 0.34, "Mg": 0.02}, "threshold_shift_V": -1.24, "largest_force_left_eV_per_angstrom": 0.177, "dopants": {"Mg": {"effective_coordination_number": 4.22, "oxygen_bond_angstrom": 2.01, "share_of_its_oxygens_on_Si": 0.67, "share_of_its_oxygens_on_Hf": 0.44}, "Sn": {"effective_coordination_number": 4.78, "oxygen_bond_angstrom": 2.009, "share_of_its_oxygens_on_Si": 0.5, "share_of_its_oxygens_on_Hf": 0.5}}, "Si_O_Si_bridges": 39, "oxygens_on_one_Si": 18, "O_O_bonds": 0}, "structure_from_the_learned_potentials": {"cell_angstrom": [10.5, 10.5, 29.0], "elements": "Si O O O O Si Si O O O Si O Si O O Si Si O Si Si O O O O O O O Si O O Si O O O O O O O Si O Si Si O O Si O Si O O O O Si O O O O Si O O O Si O O Si O O Si O O Si Si Si O Hf Hf O O O O O O O O Hf O Hf O O O O O Hf O Hf O Hf O O O O O Hf Hf O O Hf Hf O O O O O Hf Hf O O O O Hf Hf O O O O Hf Hf O O O O Hf Hf O O Hf Hf O Hf Hf O O O Hf O O Sn O O Mg O O O O Sn O O O Sn Sn O Mg Sn Sn O O O", "tags": "0000010110110111001010101011001011000011011001010110110111100001101001002212221211111122212121211221211122121112221111221221121112222221122122111111111111111111111111", "positions_angstrom": [[2.89, 8.423, 5.81], [7.888, 6.806, 6.158], [8.286, 2.009, 7.136], [9.665, 8.575, 5.662], [4.387, 8.602, 5.235], [0.681, 2.348, 12.745], [6.776, 9.222, 8.692], [4.258, 3.521, 9.768], [1.793, 6.379, 12.412], [8.072, 8.752, 7.828], [2.279, 10.38, 11.982], [0.028, 6.078, 10.433], [1.938, 3.24, 6.877], [6.846, 10.322, 9.865], [3.04, 10.133, 14.766], [9.035, 5.727, 9.973], [1.843, 8.073, 8.351], [3.144, 2.26, 6.397], [2.766, 8.605, 14.295], [1.388, 6.0, 6.352], [6.222, 2.311, 10.702], [4.971, 0.527, 5.645], [3.259, 5.063, 14.12], [1.742, 9.541, 5.453], [8.541, 4.327, 10.632], [8.966, 5.626, 8.346], [8.101, 6.867, 10.674], [1.873, 7.789, 17.2], [0.643, 9.047, 7.81], [0.4, 2.81, 6.573], [0.626, 1.348, 10.141], [2.182, 4.626, 6.114], [5.807, 5.73, 11.348], [2.855, 6.556, 17.738], [7.006, 9.18, 5.4], [5.868, 2.868, 6.089], [1.496, 6.551, 7.883], [10.315, 5.756, 6.054], [1.722, 5.1, 13.486], [6.157, 7.819, 9.362], [8.16, 8.385, 6.233], [6.513, 7.172, 10.796], [10.184, 2.55, 13.993], [10.125, 0.452, 6.182], [8.85, 5.644, 6.723], [1.965, 2.293, 10.434], [0.329, 9.528, 6.272], [2.012, 7.772, 9.971], [4.987, 1.571, 8.148], [10.228, 1.924, 11.408], [0.599, 5.223, 14.594], [9.874, 1.693, 7.154], [1.291, 10.416, 10.622], [5.98, 8.258, 11.871], [2.157, 7.042, 5.375], [1.95, 7.876, 15.524], [6.886, 10.241, 14.588], [2.493, 5.138, 10.382], [6.851, 0.447, 13.057], [5.635, 9.435, 7.565], [4.702, 1.822, 6.556], [6.578, 3.609, 8.451], [3.113, 8.473, 7.427], [1.559, 6.395, 10.788], [1.736, 1.119, 12.894], [1.97, 3.516, 8.462], [2.664, 3.636, 9.865], [10.328, 1.296, 8.639], [8.047, 4.34, 6.259], [5.514, 2.667, 9.255], [7.188, 3.207, 6.981], [5.518, 9.542, 5.951], [3.455, 2.202, 21.938], [10.454, 0.731, 23.331], [8.817, 7.922, 18.145], [6.951, 2.201, 21.942], [5.2, 4.689, 23.708], [5.206, 7.13, 23.758], [5.08, 0.87, 19.66], [5.207, 9.938, 23.704], [7.144, 3.426, 13.475], [10.471, 1.989, 17.026], [9.133, 8.628, 20.066], [3.19, 10.198, 19.568], [3.498, 3.889, 18.225], [10.374, 5.119, 19.68], [10.452, 4.729, 21.75], [10.449, 7.453, 21.945], [10.46, 9.98, 21.746], [8.793, 0.899, 19.995], [1.707, 9.936, 23.702], [1.619, 2.704, 18.124], [3.452, 4.73, 21.752], [3.159, 5.33, 19.672], [10.453, 2.204, 21.944], [7.067, 4.789, 19.634], [1.642, 9.074, 20.182], [3.453, 7.45, 21.948], [8.701, 4.689, 23.706], [8.745, 3.764, 20.154], [6.957, 7.449, 21.939], [6.912, 4.353, 15.718], [5.454, 7.614, 18.37], [8.636, 6.157, 19.205], [1.707, 1.877, 23.754], [3.456, 0.731, 23.329], [5.283, 2.541, 18.238], [8.699, 7.133, 23.765], [6.959, 1.248, 17.949], [8.347, 0.276, 15.089], [1.499, 6.236, 20.031], [3.459, 9.975, 21.747], [6.953, 5.983, 23.335], [8.701, 3.319, 22.233], [7.175, 7.284, 17.052], [4.879, 8.605, 16.691], [6.79, 3.997, 17.851], [1.488, 3.758, 12.578], [6.952, 0.733, 23.333], [8.702, 8.569, 22.23], [5.73, 0.396, 15.482], [1.7, 4.685, 23.706], [8.707, 9.942, 23.698], [5.48, 3.44, 20.063], [10.201, 3.913, 15.856], [1.702, 8.566, 22.23], [9.407, 9.93, 17.784], [3.572, 1.27, 17.687], [5.12, 5.872, 16.583], [5.201, 1.882, 23.76], [5.202, 3.321, 22.233], [5.206, 8.567, 22.231], [1.697, 7.128, 23.76], [6.954, 9.979, 21.75], [10.448, 5.981, 23.336], [6.974, 0.151, 19.735], [1.68, 3.669, 20.014], [1.704, 3.319, 22.23], [3.45, 5.981, 23.338], [1.947, 3.452, 16.166], [8.701, 1.882, 23.76], [6.954, 4.727, 21.751], [10.375, 10.235, 19.682], [5.089, 3.215, 16.142], [6.97, 8.885, 18.858], [8.69, 1.112, 16.924], [2.594, 9.252, 17.696], [3.863, 0.075, 11.542], [4.644, 6.122, 13.086], [1.498, 1.011, 19.303], [6.959, 8.666, 14.429], [6.205, 5.748, 14.254], [5.237, 6.012, 19.559], [5.872, 7.368, 15.379], [8.247, 2.75, 15.781], [0.315, 7.611, 17.656], [4.606, 8.704, 19.835], [5.784, 10.227, 11.561], [6.915, 3.994, 11.661], [8.69, 5.183, 15.965], [8.34, 1.946, 13.919], [3.584, 4.593, 16.175], [4.018, 10.374, 16.38], [4.154, 7.751, 14.074], [0.256, 4.333, 17.902], [2.102, 8.979, 12.819]]}, "structure_after_r2SCAN": {"cell_angstrom": [10.5, 10.5, 29.0], "elements": "Si O O O O Si Si O O O Si O Si O O Si Si O Si Si O O O O O O O Si O O Si O O O O O O O Si O Si Si O O Si O Si O O O O Si O O O O Si O O O Si O O Si O O Si O O Si Si Si O Hf Hf O O O O O O O O Hf O Hf O O O O O Hf O Hf O Hf O O O O O Hf Hf O O Hf Hf O O O O O Hf Hf O O O O Hf Hf O O O O Hf Hf O O O O Hf Hf O O Hf Hf O Hf Hf O O O Hf O O Sn O O Mg O O O O Sn O O O Sn Sn O Mg Sn Sn O O O", "tags": "0000010110110111001010101011001011000011011001010110110111100001101001002212221211111122212121211221211122121112221111221221121112222221122122111111111111111111111111", "positions_angstrom": [[2.89, 8.423, 5.81], [7.888, 6.806, 6.158], [8.286, 2.009, 7.136], [9.665, 8.575, 5.662], [4.387, 8.602, 5.235], [0.7, 2.445, 12.647], [6.776, 9.222, 8.692], [4.276, 3.517, 9.771], [1.891, 6.473, 12.27], [8.072, 8.752, 7.828], [2.233, 10.41, 11.968], [0.074, 6.104, 10.371], [1.938, 3.24, 6.877], [6.801, 10.28, 9.896], [2.943, 10.327, 14.616], [9.074, 5.742, 9.962], [1.843, 8.073, 8.351], [3.144, 2.26, 6.397], [2.698, 8.767, 14.265], [1.388, 6.0, 6.352], [6.253, 2.318, 10.675], [4.971, 0.527, 5.645], [3.372, 5.112, 13.825], [1.742, 9.541, 5.453], [8.594, 4.339, 10.607], [8.966, 5.626, 8.346], [8.149, 6.894, 10.655], [1.887, 8.255, 17.238], [0.643, 9.047, 7.81], [0.4, 2.81, 6.573], [0.64, 1.363, 10.113], [2.182, 4.626, 6.114], [5.856, 5.693, 11.229], [3.052, 7.361, 18.028], [7.006, 9.18, 5.4], [5.868, 2.868, 6.089], [1.496, 6.551, 7.883], [10.315, 5.756, 6.054], [1.811, 5.182, 13.287], [6.182, 7.788, 9.313], [8.16, 8.385, 6.233], [6.551, 7.132, 10.73], [10.236, 2.715, 13.9], [10.125, 0.452, 6.182], [8.85, 5.644, 6.723], [2.017, 2.26, 10.379], [0.329, 9.528, 6.272], [2.062, 7.82, 9.939], [4.987, 1.571, 8.148], [10.242, 2.005, 11.334], [0.718, 5.401, 14.399], [9.874, 1.693, 7.154], [1.258, 10.423, 10.602], [5.933, 8.153, 11.838], [2.157, 7.042, 5.375], [2.0, 8.069, 15.576], [6.803, 10.536, 14.512], [2.542, 5.178, 10.266], [6.874, 0.582, 12.913], [5.635, 9.435, 7.565], [4.702, 1.822, 6.556], [6.578, 3.609, 8.451], [3.113, 8.473, 7.427], [1.608, 6.424, 10.684], [1.74, 1.215, 12.816], [1.97, 3.516, 8.462], [2.686, 3.638, 9.852], [10.328, 1.296, 8.639], [8.047, 4.34, 6.259], [5.522, 2.662, 9.252], [7.188, 3.207, 6.981], [5.518, 9.542, 5.951], [3.384, 2.648, 21.682], [10.383, 1.178, 23.075], [8.672, 8.274, 17.899], [6.879, 2.648, 21.686], [5.128, 5.135, 23.452], [5.134, 7.576, 23.502], [5.03, 1.307, 19.476], [5.135, 10.385, 23.448], [7.218, 3.607, 13.43], [10.498, 2.286, 16.928], [8.926, 9.109, 19.822], [3.182, 10.673, 19.39], [3.442, 4.319, 17.963], [10.354, 5.5, 19.42], [10.38, 5.176, 21.494], [10.378, 7.899, 21.689], [10.388, 10.427, 21.49], [8.737, 1.284, 19.294], [1.636, 10.382, 23.446], [1.637, 3.03, 17.95], [3.381, 5.176, 21.496], [3.136, 5.734, 19.469], [10.381, 2.65, 21.688], [7.025, 5.246, 19.398], [1.618, 9.444, 19.921], [3.382, 7.897, 21.692], [8.629, 5.135, 23.45], [8.685, 4.176, 19.897], [6.886, 7.895, 21.683], [7.041, 4.665, 15.564], [5.219, 7.982, 18.178], [8.628, 6.573, 19.013], [1.636, 2.324, 23.498], [3.384, 1.178, 23.073], [5.256, 2.938, 18.045], [8.627, 7.58, 23.509], [6.78, 1.586, 17.674], [8.204, 0.581, 15.118], [1.443, 6.571, 19.873], [3.388, 10.422, 21.491], [6.882, 6.429, 23.079], [8.63, 3.765, 21.977], [6.984, 7.372, 16.937], [4.812, 9.024, 16.475], [6.763, 4.397, 17.634], [1.517, 3.839, 12.402], [6.88, 1.18, 23.077], [8.631, 9.015, 21.974], [5.554, 0.798, 15.159], [1.629, 5.132, 23.45], [8.635, 10.388, 23.442], [5.413, 3.887, 19.826], [10.266, 4.162, 15.69], [1.631, 9.013, 21.974], [9.506, 10.151, 17.45], [3.53, 1.693, 17.498], [4.721, 6.276, 16.396], [5.129, 2.328, 23.504], [5.13, 3.767, 21.977], [5.134, 9.013, 21.975], [1.625, 7.574, 23.504], [6.882, 10.425, 21.494], [10.377, 6.428, 23.08], [6.873, 0.443, 19.451], [1.644, 4.041, 19.788], [1.632, 3.766, 21.974], [3.378, 6.427, 23.082], [1.979, 3.599, 15.916], [8.629, 2.328, 23.504], [6.883, 5.173, 21.495], [10.391, 10.515, 19.377], [5.164, 3.494, 15.919], [6.892, 9.314, 18.363], [8.679, 1.451, 16.989], [2.517, 9.804, 17.513], [3.833, -0.009, 11.532], [4.697, 6.357, 12.895], [1.476, 1.391, 19.189], [6.834, 8.953, 14.37], [6.202, 6.004, 14.168], [5.226, 6.432, 19.414], [5.729, 7.62, 15.256], [8.345, 3.061, 15.73], [0.342, 7.962, 17.665], [4.724, 9.217, 19.708], [5.759, 10.147, 11.603], [6.948, 3.985, 11.582], [8.8, 5.511, 15.709], [8.398, 2.145, 13.93], [3.618, 4.708, 15.845], [3.941, 10.785, 16.169], [4.068, 7.93, 13.928], [0.336, 4.711, 17.64], [1.937, 9.048, 12.82]]}, "run_times": ["melt and quench of 2 cells with the learned potential PET-MAD, 64 runs (166 atoms): 2,126 to 6,181 s each on 4 vCPUs (AMD EPYC, Intel Xeon).", "r²SCAN relaxation, 127 runs (166 atoms): 137 to 1,280 s each on 16 vCPUs (AMD EPYC, Intel Xeon).", "HSE06 single point, 4 runs (166 atoms): 487 to 764 s each on 16 vCPUs (AMD EPYC, Intel Xeon)."]}